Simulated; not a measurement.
{"formula": "Ca2Pt3ZnGa4", "space_group": "P-4m2", "property": "electric field gradients and quadrupole couplings", "method": {"name": "r²SCAN", "program": "dft", "known_error": "In our tests on 74 crystals, 83 quadrupole couplings of various elements lay typically 10% from the measured ones, and within 25% four times in five, though small ones can be far off."}, "notes": ["Spin–orbit coupling is left out, which can move the gradients at and beside Pt. In our tests it moved some heavy elements' by next to nothing, and Bi's in Bi₂Se₃ by over half."], "caution": "Some of these results are doubtful; see the notes after them.", "values": {"sites": null}, "structure": {"cell": {"a": 4.174, "c": 10.751}, "sites": [["Ca", "2g", 0, 0.5, 0.2509], ["Pt", "1a", 0, 0, 0], ["Pt", "2g", 0, 0.5, 0.634], ["Zn", "1b", 0.5, 0.5, 0], ["Ga", "1c", 0.5, 0.5, 0.5], ["Ga", "1d", 0, 0, 0.5], ["Ga", "2g", 0, 0.5, 0.8654]], "relaxed_in": "r²SCAN", "starting_structure": "a calculated one from the Alexandria database"}, "ground_state": {"method": "r²SCAN", "program": "dft", "energy_above_hull_meV_per_atom": 25, "magnetic_order": "none"}, "notes_on_the_results": {"notes": ["The gradients are for atoms at rest. Vzz is the tensor's principal value of largest size, in 10²¹ V/m², and η its asymmetry. A site's number counts its element's sites in the structure's order. None is given as a value, since a gradient at Pt didn't settle.", "The gradient at Pt1 didn't settle, since its Vzz of about +1.22 changes by 0.34 on a coarser mesh of k-points.", "At Pt2, Vzz = −11.3 along c (towards a neighbouring Ga) and η = 0.10.", "By Löwdin's projections, Pt2's d orbitals hold 9.05 electrons, and dxy + dx²−y² − (dxz + dyz)/2 − dz² is +0.04, with z along the axis of Vzz. These counts move charge from anions to cations, so they compare only between sites with like neighbours, and to about 0.03 electron. A positive imbalance makes Vzz more positive, but uneven p orbitals, which aren't counted, often outweigh it.", "Vzz at other sites: Ca +1.71, Zn +1.23, Ga1 −2.61, Ga2 −2.77, Ga3 +4.14.", "At another element's site that isn't called unsure, a coarser mesh of k-points may change the gradient by up to a quarter, or by 0.04 × 10²¹ V/m² where it is small."]}, "run_times": {"this_property": ["r²SCAN single point with electric field gradients (10 atoms, 2,250 k-points, 800 eV cutoff): 1.9 min on 16 vCPUs (AMD EPYC).", "r²SCAN single point with electric field gradients (10 atoms, 968 k-points, 800 eV cutoff): 2.7 min on 4 vCPUs (AMD EPYC).", "r²SCAN single point (10 atoms, 486 k-points): 44 s on 4 vCPUs (AMD EPYC).", "Together these used 45 vCPU-minutes."]}}